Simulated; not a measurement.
{"formula": "IrPt2Al3", "space_group": "P4/mmm", "property": "relaxed structure and formation energy", "method": {"name": "r²SCAN", "program": "our DFT code", "known_error": "On alloys and other crystals with few anions or none in our tests, it missed measured formation enthalpies by 0.05 eV per atom and volumes by 1.5% on average. Its competing phases and elements may have used any of our builds. Put on one zero, their energies agreed within 0.13 meV per atom in nine of ten, but about one magnetic run in fifty ended in another state."}, "notes": ["A learned potential took the relaxation's first steps, and DFT finished it. No distortion of lower symmetry was looked for, except any that an order of spins or orbitals brings, so the crystal may be unstable against one.", "The values with spin–orbit coupling rest on a further run, with no atom moved. All the others leave it out. In our tests on six compounds, our DFT code and VASP differed by 0.01 eV per atom on average in the coupling's effect on the formation energy.", "The hull is built from a list of measured and predicted phases of these elements, in the same method. Most of those were relaxed by a learned potential and then loosely by DFT, which in a few left the potential's cell as it was.", "In our tests the cohesive energies of 22 transition metals missed by 0.4 eV per atom on average, and a compound carries its elements' errors in proportion.", "The states at the Fermi level are averaged over about 0.1 eV.", "A label such as Al1 counts that element's sites, in the structure's order.", "The formation energy is relative to fcc Ir, fcc Pt and fcc Al.", "Our list of phases has no other structure of this formula, so none was compared."], "values": {"formation_energy_eV_per_atom": -0.998, "energy_above_hull_meV_per_atom": 87, "cohesive_energy_eV_per_atom": 5.88, "band_gap_eV": 0.0, "states_at_fermi_level_per_eV_per_atom": 0.3, "unenhanced_sommerfeld_coefficient_mJ_per_K2_per_mol_of_atoms": 0.72, "density_g_per_cm3": 13.02, "volume_Å3_per_atom": 14.1, "magnetic_order": "none", "formation_energy_with_spin_orbit_eV_per_atom": -0.967, "band_gap_with_spin_orbit_eV": 0.0, "states_at_fermi_level_with_spin_orbit_per_eV_per_atom": 0.32, "dimensions_of_bonding": 3, "is_polar": false, "nearest_neighbours_Å": {"Ir–Al": 2.6, "Pt–Al": 2.67}, "neighbours": {"Ir": "8 Al at 2.60 Å and 4 Ir at 2.90 Å", "Pt": "8 Al (4 at 2.67 and 4 at 2.68 Å) and 4 Pt at 2.90 Å", "Al1": "8 Pt at 2.67 Å and 4 Al at 2.90 Å [cuboctahedron]", "Al2": "4 Ir at 2.60 Å, 4 Pt at 2.68 Å and 4 Al at 2.90 Å"}, "shortest_distances_of_other_pairs_Å": {"Ir–Pt": 3.32}, "lowest_mixture_of_other_formulas": [{"formula": "PtAl", "space_group": "P2_13", "share_of_atoms": 0.667, "formation_energy_eV_per_atom": -1.11, "structure_is_from": "the Materials Project"}, {"formula": "IrAl", "space_group": "Pm-3m", "share_of_atoms": 0.333, "formation_energy_eV_per_atom": -1.037, "structure_is_from": "the Materials Project"}], "energy_above_that_mixture_meV_per_atom": 87}, "structure": {"cell": {"a": 2.902, "c": 10.049}, "sites": [["Ir", "1a", 0, 0, 0], ["Pt", "2g", 0, 0, 0.3303], ["Al", "1d", 0.5, 0.5, 0.5], ["Al", "2h", 0.5, 0.5, 0.1583]], "relaxed_in": "r²SCAN", "before_relaxation": {"source": "a calculated one from the Alexandria database", "space_group": "P4/mmm", "cell": {"a": 2.911, "c": 10.219}, "sites": [["Ir", "1a", 0, 0, 0], ["Pt", "2g", 0, 0, 0.3313], ["Al", "1d", 0.5, 0.5, 0.5], ["Al", "2h", 0.5, 0.5, 0.1586]]}}, "notes_on_the_results": {"notes": ["No lower state came from starting with parallel spins."]}, "run_times": {"relaxation_and_ground_state": ["The learned potential PET-MAD, first guess at the structure, which DFT may not use (6 atoms): 12 s on 4 vCPUs (Intel Xeon).", "Our DFT code, r²SCAN single point, 5 runs (6 atoms): from 5 s (392 k-points, light settings) to 7 s (392 k-points, spin-polarised, light settings) on 4 vCPUs (AMD EPYC), summing to 33 s.", "Our DFT code, r²SCAN relaxation (6 atoms, 486 k-points, 5 steps): 6 s on 4 vCPUs (AMD EPYC).", "Our DFT code, r²SCAN relaxation (6 atoms, 1,014 k-points, 7 steps): 8 s on 16 vCPUs (AMD EPYC).", "Our DFT code, r²SCAN single point with band energies (6 atoms, 512 k-points, bands at 256 k-points): 10 s on 4 vCPUs (AMD EPYC).", "Our DFT code, r²SCAN single point with density of states (6 atoms, 200 k-points, 1,600-point k-mesh for the density of states): 10 s on 4 vCPUs (AMD EPYC).", "Our DFT code, r²SCAN+SOC single point with density of states (6 atoms, 200 k-points, 1,600-point k-mesh for the density of states): 13 s on 16 vCPUs (Intel Xeon).", "Together these used 10 vCPU-minutes."]}}